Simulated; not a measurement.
{"formula": "Rb2Cu3(SeO3)4", "space_group": "P-1", "property": "relaxed structure and formation energy", "method": {"name": "r²SCAN+U (U = 3 eV on Cu)", "program": "dft", "known_error": "On oxides, oxysalts and halides of mono- and divalent Cu in our tests, each left out of the fit of its elements' energies, it missed measured formation enthalpies by 0.02 eV per atom on average. Its competing phases and elements may have used any of our builds. Put on one zero, their energies agreed within 0.13 meV per atom in nine of ten, but about one magnetic run in fifty ended in another state."}, "notes": ["A learned potential took the relaxation's first steps, and DFT finished it. No distortion of lower symmetry was looked for, except any that an order of spins or orbitals brings, so the crystal may be unstable against one.", "The hull is built from a list of measured and predicted phases of these elements, in the same method. Most of those were relaxed by a learned potential and then loosely by DFT, which in a few left the potential's cell as it was.", "The energies of the metals with a U, and of O₂, F₂ and Cl₂, each have a shift that is fitted to measured formation enthalpies.", "A label such as Cu1 counts that element's sites, in the structure's order.", "The formation energy is relative to bcc Rb, Cu's fitted energy, trigonal Se and O₂'s fitted energy.", "Our list of phases has no other structure of this formula, so none was compared.", "Its gap is called direct or indirect in the zone of the magnetic cell, which is twice as large as the crystal's primitive cell and folds its bands.", "In our tests on ten oxides and oxychlorides of divalent Cu, the gap in r²SCAN with a U missed measured ones by 0.4 eV on average, and was from 1.0 too narrow to 0.4 too wide.", "r²SCAN+U can choose the wrong magnetic order, or give one to a crystal that really has none."], "caution": "Some of these results are doubtful; see the notes after them.", "values": {"formation_energy_eV_per_atom": -1.128, "energy_above_hull_meV_per_atom": 0, "band_gap_eV": 2.06, "gap_is_direct": false, "least_direct_gap_eV": 2.08, "density_g_per_cm3": 4.39, "volume_Å3_per_atom": 15.65, "magnetic_order": "antiferromagnetic", "kind_of_order_is_decided_in_this_method": true, "net_moment_μB_per_formula_unit": 0.0, "dimensions_of_bonding": 3, "is_polar": false, "nearest_neighbours_Å": {"Se–O": 1.64, "Cu–O": 1.92, "Rb–O": 2.85}, "neighbours": {"Rb": "10 O at 2.85 to 3.56 Å [1 more O at 3.73 Å]", "Cu1": "6 O (2 at 1.97, 2 at 2.02 and 2 at 2.37 Å) [CuO₆ octahedron, uneven bonds, angles 85 to 95°]", "Cu2": "4 O at 1.92 to 1.98 Å [CuO₄ square, angles 78 to 95°]", "Se1 and Se2": "3 O at 1.64 to 1.78 Å [SeO₃ trigonal pyramid]", "O1 and O6": "1 Se at 1.71 Å, 1 Cu at 1.92 to 1.94 Å (Se–O–Cu 127 to 131°) and 2 Rb at 2.96 to 3.07 Å", "O2": "1 Se at 1.71 Å, 1 Cu at 1.97 Å (Se–O–Cu 130°) and 1 Rb at 3.23 Å", "O3": "1 Se at 1.74 Å, 2 Cu at 1.95 and 2.37 Å and 2 Rb at 3.17 and 3.56 Å", "O4": "1 Se at 1.78 Å, 2 Cu at 1.98 and 2.02 Å and 1 Rb at 3.30 Å", "O5": "1 Se at 1.64 Å and 2 Rb at 2.85 and 2.91 Å"}, "shortest_distances_of_other_pairs_Å": {"Cu–Cu": 3.51, "Rb–Cu": 3.64, "Rb–Se": 3.68}, "lowest_mixture_of_other_formulas": [{"formula": "CuSeO3", "space_group": "Pbca", "share_of_atoms": 0.635, "formation_energy_eV_per_atom": -0.882, "structure_is_from": "the Materials Project"}, {"formula": "Rb2SeO4", "space_group": "Pnma", "share_of_atoms": 0.333, "formation_energy_eV_per_atom": -1.632, "structure_is_from": "the Materials Project"}, {"formula": "CuSe", "space_group": "Cmcm", "share_of_atoms": 0.032, "formation_energy_eV_per_atom": -0.26, "structure_is_from": "the Materials Project"}], "energy_above_that_mixture_meV_per_atom": -16}, "structure": {"cell": {"a": 5.451, "b": 7.66, "c": 8.468, "alpha": 100.69, "beta": 107.97, "gamma": 92.51}, "sites": [["Rb", "2i", 0.1378, 0.5601, 0.2678], ["Cu", "1a", 0, 0, 0], ["Cu", "2i", 0.3914, 0.7649, 0.7638], ["Se", "2i", 0.1973, 0.1318, 0.4218], ["Se", "2i", 0.4338, 0.1784, 0.8848], ["O", "2i", 0.0462, 0.7328, 0.5994], ["O", "2i", 0.1102, 0.9735, 0.2382], ["O", "2i", 0.266, 0.771, 0.9567], ["O", "2i", 0.2798, 0.2013, 0.044], ["O", "2i", 0.3845, 0.3557, 0.8014], ["O", "2i", 0.4451, 0.267, 0.4095]], "relaxed_in": "r²SCAN+U (U = 3 eV on Cu)", "before_relaxation": {"source": "a guess, made by putting other elements into another crystal's structure, and relaxing or resizing it with learned potentials", "space_group": "P-1", "cell": {"a": 5.457, "b": 7.793, "c": 8.507, "alpha": 99.86, "beta": 107.56, "gamma": 92.7}, "sites": [["Rb", "2i", 0.1424, 0.5662, 0.2739], ["Cu", "1a", 0, 0, 0], ["Cu", "2i", 0.385, 0.7651, 0.7673], ["Se", "2i", 0.1967, 0.1349, 0.4172], ["Se", "2i", 0.4423, 0.1738, 0.8806], ["O", "2i", 0.0459, 0.731, 0.6013], ["O", "2i", 0.0994, 0.9778, 0.2383], ["O", "2i", 0.2629, 0.7673, 0.9591], ["O", "2i", 0.2939, 0.178, 0.0444], ["O", "2i", 0.3787, 0.3522, 0.804], ["O", "2i", 0.4396, 0.2697, 0.3984]]}}, "notes_on_the_results": {"notes": ["Through its 6 O, Cu1 shares corners with 4 Cu (Cu–O–Cu 116 to 122°) and 6 Se. Through its 4 O, Cu2 shares an edge with 1 Se, and corners with 2 Cu (Cu–O–Cu 116 to 122°) and 2 Se. Through its 3 O, Se1 shares corners with 3 Cu. Through its 3 O, Se2 shares an edge with 1 Cu, and corners with 2 Cu. That count leaves out Rb.", "Occupations of the d shells' natural orbitals, out of 1 for each spin, with U = 3 eV on Cu: Cu1, majority 1.00 × 3, 0.99 × 2 and minority 1.00 × 2, 0.99 × 2, 0.31; Cu2, majority 1.00 × 3, 0.99, 0.98 and minority 1.00 × 3, 0.98, 0.36.", "The electrons with a U may settle in several states, and this is the lowest that a search found in this cell."]}, "run_times": {"relaxation_and_ground_state": ["The learned potential PET-MAD, first guess at the structure, which DFT may not use (21 atoms): 21 s on 4 vCPUs (Intel Xeon).", "r²SCAN+U single point, 27 runs (spin-polarised): from 10 s (21 atoms, 40 k-points, light settings) to 62 s (42 atoms, 64 k-points) on 16 vCPUs, summing to 11 min.", "r²SCAN+U single point (21 atoms, 36 k-points, light settings): 24 s on 4 vCPUs (Intel Xeon).", "r²SCAN+U search for the lowest filling of the orbitals (21 atoms, 12 k-points, spin-polarised, light settings): 1.8 min on 4 vCPUs (Intel Xeon).", "r²SCAN+U search for the lowest filling of the orbitals (42 atoms, 6 k-points, spin-polarised, light settings): 32 s on 16 vCPUs (Intel Xeon).", "r²SCAN+U relaxation (21 atoms, 36 k-points, spin-polarised, 8 steps): 61 s on 16 vCPUs (Intel Xeon).", "r²SCAN+U single point with band energies, 2 runs (42 atoms, 64 k-points, spin-polarised): 73 s (bands at 22 k-points) and 4.3 min (bands at 94 k-points) on 16 vCPUs (Intel Xeon).", "Together these used 5.0 vCPU-hours."]}}